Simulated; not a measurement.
{"formula": "Bi3InMo2O12", "space_group": "C2/c", "property": "point defect", "of": {"defect": "O vacancy", "site": ["O", "8f", 0.0957, 0.0428, 0.7197]}, "method": {"name": "DD-RSH-CAM supercell at one k-point, with the atoms held where r²SCAN left them after a search in PBEsol, and corrected for its size, with a higher spin's energy counted from its closed shell's by a second code", "program": "VASP 6.6.1, with our DFT code for the band gap and the permittivities, our DFT code for the energy of a higher spin against its closed shell, and pydefect 0.10.1 for the correction", "known_error": "Seven anion vacancies' levels were 0.2 eV from measured ones on average. None of those checks against measurement had a state whose energy was counted from its closed shell's by a second code, as one is here."}, "notes": ["The remaining notes are on the crystal's structure and ground state.", "With spin–orbit coupling a gap in r²SCAN is usually too narrow, so it needn't be nearer the real one than the gap without."], "caution": "Some of these results are doubtful; see the notes after them.", "values": {"host_band_gap_eV": 4.71, "stable_charges": [2, 0], "further_charges_may_be_stable": true, "transition_levels": [{"charges": "+2/0", "above_valence_band_eV": 3.55, "below_conduction_band_eV": 1.16}]}, "structure": {"cell": {"a": 17.058, "b": 11.62, "c": 5.37, "beta": 104.87}, "sites": [["Bi", "4e", 0, 0.1601, 0.25], ["Bi", "8f", 0.1563, 0.3822, 0.4352], ["In", "4e", 0, 0.5937, 0.25], ["Mo", "8f", 0.1683, 0.1276, 0.9274], ["O", "8f", 0.0516, 0.2921, 0.5255], ["O", "8f", 0.0854, 0.477, 0.0869], ["O", "8f", 0.0957, 0.0428, 0.7197], ["O", "8f", 0.1159, 0.2146, 0.118], ["O", "8f", 0.2163, 0.2126, 0.7381], ["O", "8f", 0.2466, 0.045, 0.1326]], "relaxed_in": "r²SCAN", "starting_structure": "a guess, made by putting other elements into another crystal's structure, and relaxing or resizing it with learned potentials"}, "ground_state": {"method": "r²SCAN", "program": "our DFT code", "energy_above_hull_meV_per_atom": 0, "magnetic_order": "none"}, "notes_on_the_results": {"notes": ["Charges from +2 to 0 were calculated, in a supercell of 72 atoms whose images lie 10.6 Å apart. There, at one mean-value k-point, away from Γ, VASP relaxed eight defect structures with PBEsol, and then, with r²SCAN, the best at each charge that the defect held. A relaxation stops, often at its first step in the second functional, once it is predicted to gain under 4 meV more in the first or 8 meV in the second, and that gain is counted. One that runs out of steps may have up to 50 meV left. The size correction (after Kumagai and Oba) uses a static permittivity of 21 to 27 by axis. Of three sites it is on the one that is lowest at a charge of +2, by 0.37 and 0.51 eV in PBEsol. Its other charges were started only there, and on another site its levels may differ. Of the six sites that O has, only three were calculated.", "VASP then ran DD-RSH-CAM on four of the defect's structures and on the perfect cell, with the atoms held. Those are the states that were stable in r²SCAN or might become so, and the hybrid hasn't tested any other charge. The valence-band top is the perfect cell's highest level, moved by r²SCAN's step from its k-point to the true top, and the gap of 4.7 eV is DD-RSH-CAM's by our DFT code. These values leave out spin–orbit coupling, which narrows the ground state's gap by 0.15 eV. DD-RSH-CAM's share of exact exchange falls from 100% at short range to 20% at long range, which is the inverse of the crystal's electronic permittivity, and is half way between at 0.4 Å. Where a band edge is made of d levels whose shell isn't full, DD-RSH-CAM's gap can be far too wide: by 1 to 3 eV in the monoxides from MnO to NiO (Liu et al., 2020, J. Phys.: Condens. Matter 32, 015502). In our tests it is 0.7 eV too wide in TiO₂, whose shell is empty, and in LiCoO₂, whose cobalt has no moment, it is 6.5 eV where HSE06 gives 4.2.", "As the Fermi level rises through the gap, the defect's charge goes from +2 to 0. (+2/0) lies 3.55 eV above the valence-band top and 1.16 eV below the conduction-band bottom. It takes more than one electron at once (negative U), and there the charge +1 lies 0.35 eV higher. No negative state was found to be stable in the gap.", "Counting from the valence-band top, the study from r²SCAN's energies, in HSE06's gap of 4.0 eV, has (+2/0) at 3.23 eV. That puts (+2/0) 0.73 eV below HSE06's conduction-band bottom.", "At a charge of +2, one O atom nearby moves 2.9 Å, into the empty site (so that the vacancy is then on that atom's site), and then has 1 Mo at 1.74 Å. At a charge of 0, with two unpaired electrons and 82% of the atoms' spin on one Mo, its nearest Mo (at first 1.74 Å away) moves about 0.15 Å outwards.", "Where a closed shell's last filled and first empty orbitals lay close in energy and were at least partly localised, our DFT code relaxed it in r²SCAN both without spin and as a triplet. For the charge of 0, where they lay 0.85 eV apart, the triplet was then relaxed in VASP too, and there it lies no higher or lower than the closed shell. So the spin at 0 is unsure in r²SCAN. Our DFT code then ran DD-RSH-CAM on both spins, each held at its own structure in r²SCAN. The higher spin's energy is VASP's for the closed shell plus our DFT code's difference, and its atoms' spins are our DFT code's, by Hirshfeld's partition. In DD-RSH-CAM the triplet at 0 is 0.40 eV lower than the closed shell, and takes its place. No state with opposed spins and no net moment was sought.", "At a charge of +2, DD-RSH-CAM leaves a force of 3.1 eV/Å, net of any in the perfect cell, on an atom, so that state might gain up to some tenths of an eV by relaxing.", "No run was made at a negative charge, since the search stops where PBEsol shows no level of the defect's own for more electrons, so such a state isn't ruled out.", "Each charge's spin was chosen at a k-point that splits degenerate levels, and in PBEsol unless another came close there or a triplet was run as above, so a higher one may be the true one. At a charge of +2 the vacancy has moved from the site that is named to a neighbouring one, which may be of another kind. Only the nearest neighbours are listed, so longer bonds may be left out.", "The remaining notes are on the crystal's structure and ground state.", "The ground state's band edges weren't searched for again with spin–orbit coupling, so its gap with that may be too wide.", "Without spin–orbit coupling, a wide gap in r²SCAN of an oxide of Bi is typically within about 10% of the measured edge of absorption."]}, "run_times": {"this_property": ["Our DFT code, r²SCAN DFPT permittivity and Born charges with their ground state (36 atoms, 24 k-points, further k-points of its own for the field's response): 33 s on 16 vCPUs (AMD EPYC).", "Our DFT code, RPA@r²SCAN dielectric matrix at one q-point with its ground state (36 atoms, 2 k-points, 2,146 empty bands, 100 eV screening cutoff): 75 s on 16 vCPUs (AMD EPYC).", "Our DFT code, DD-RSH-CAM single point (36 atoms, 12 k-points): 90 s on 16 vCPUs (AMD EPYC).", "Our DFT code, DD-RSH-CAM's screened stand-in single point with band energies (36 atoms, 12 k-points, bands at 4 k-points): 2.8 min on 16 vCPUs (AMD EPYC).", "Our DFT code, r²SCAN single point (36 atoms, 24 k-points): 15 s on 4 vCPUs (AMD EPYC).", "Our DFT code, r²SCAN single point (36 atoms, 105 k-points): 13 s on 16 vCPUs (AMD EPYC).", "Our DFT code, HSE06 single point with band energies (36 atoms, 12 k-points, bands at 4 k-points): 4.5 min on 16 vCPUs (Intel Xeon).", "Our DFT code, r²SCAN single point with band energies (36 atoms, 45 k-points, bands at 4 k-points): 21 s on 16 vCPUs (Intel Xeon).", "Our DFT code, r²SCAN DFPT Γ-point phonons, permittivity and Born charges with their ground state (36 atoms, 24 k-points, further k-points of its own for the field's response): 4.0 min on 16 vCPUs (Intel Xeon).", "pydefect, finite-size charge corrections, 14 runs: 2 to 4 s each on 4 vCPUs, summing to 30 s.", "Our DFT code, r²SCAN relaxation of a supercell's atoms, to compare its spins, 2 runs (71 atoms, 1 k-point): 1.7 min (3 steps) and 7.3 min (spin-polarised, 6 steps) on 4 vCPUs (Intel Xeon).", "Our DFT code, DD-RSH-CAM single point of a supercell, to compare its spins, 2 runs (71 atoms, 1 k-point): 10 min (spin-polarised) and 14 min on 4 vCPUs (Intel Xeon).", "Its runs, timed or not, include those on the perfect crystal, and the semilocal search for the defect's structures."]}}